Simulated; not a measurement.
{"material": "amorphous Ca₀.₉Ta₀.₁O₁.₁₅ on GaN", "family": "amorphous insulators on GaN and silicon carbide", "design": {"channel": "GaN", "host": "Ca", "guest": "Ta", "share": 0.1, "nitrogen": 0}, "what": "one periodic stack of partly crystallised Ca₀.₉Ta₀.₁O₁.₁₅ and GaN(0001), with two interfaces", "formula": "Ca50Ga120Ta6H18N120O74", "method": "Quenched from the melt with the learned potential PET-MAD, and partly relaxed in r²SCAN with the channel's inner planes held. The barriers use this stack's line-up, HSE06 edges for the channel, and dielectric-dependent PBE0 edges for the vibrating glass. The channel is two mirrored halves, whose backs are capped with hydrogen and face each other across a gap.", "check_against_measurements": {"summary": "Barriers for holes were compared with 18 photoemission values from three groups, mostly of simple oxides on GaN. A change of insulator within one group's values was 0.63 eV off, against 1.03 eV for predicting no change, but among the metal oxides alone it was hardly better than predicting no change. Barriers for electrons failed the same check (1.6 eV off, no better than no change), and oxynitrides, the interface's own dipole and the other properties are unchecked.", "properties": {"barrier for holes": {"bar": "missed, with an error in a change of 0.63 eV, where 0.5 was allowed and predicting no change gives 1.03", "least_change_taken_as_resolved": "0.65 eV"}}, "failed": {"barrier for electrons": "an error in a change of 1.63 eV, against a bar of 0.50 and 1.60 for predicting no change"}}, "known_limit": "Against 12 measured cases on GaN and SiC, ten of this method's conduction edges were within about 0.8 eV, as often high as low. MgO's was about 3 eV too low, and that of an oxide of Al and Ti 1.5 eV too high. So a change in the barrier for electrons between insulators was no better than predicting none.", "caveats": ["By our own rule, a cell is partly crystallised if its cations' strongest Bragg peak is over half a perfect crystal's. Glassy ones have 0.15 to 0.4 of it, and some lie between.", "The hybrid's gaps of these glasses can miss those of real films by about 2 eV either way. Silica's is 9.9 eV against a measured 8.9 (Afanas'ev and Stesmans, 2000), and MgO's barriers on GaN are 2.3 eV for holes and 0.1 for electrons, against a measured 1.2 and 2.8 (Supardan and colleagues, 2019)."], "quench_ps": 13.8, "partly_crystallised": true, "strongest_bragg_peak_of_the_cations": 0.566, "barriers_ev": {"electrons": 1.741, "holes": 0.308}, "r2scan_gap_at_one_k_point_ev": 0.861, "largest_force_left_ev_angstrom": 0.187, "structure_from_learned_potential": {"lattice_angstrom": [[9.567, 5.524, 0.0], [-9.567, 5.524, 0.0], [0.0, 0.0, 55.409]], "sites_fractional": [["Ga", 0.9944, 0.4877, 0.5083], ["Ga", 0.1564, 0.814, 0.509], ["Ga", 0.006, 0.0102, 0.5082], ["Ga", 0.1708, 0.3376, 0.5067], ["Ga", 0.344, 0.671, 0.5081], ["Ga", 0.3295, 0.1516, 0.5081], ["Ga", 0.4936, 0.4836, 0.5075], ["Ga", 0.6664, 0.8275, 0.508], ["Ga", 0.5021, 0.0007, 0.5088], ["Ga", 0.67, 0.3348, 0.4983], ["Ga", 0.8301, 0.6688, 0.5089], ["Ga", 0.8333, 0.1615, 0.4983], ["N", 0.1645, 0.6531, 0.4959], ["N", 0.3281, 0.9854, 0.4962], ["N", 0.1739, 0.1703, 0.4953], ["N", 0.3382, 0.5015, 0.495], ["N", 0.5069, 0.8389, 0.4953], ["N", 0.4956, 0.3192, 0.4941], ["N", 0.6606, 0.6572, 0.4957], ["N", 0.8333, 0.9942, 0.4945], ["N", 0.6675, 0.1654, 0.4936], ["N", 0.837, 0.5041, 0.4952], ["N", 0.9988, 0.8354, 0.4968], ["N", 0.0001, 0.3289, 0.4938], ["Ga", 0.1676, 0.6657, 0.4605], ["Ga", 0.3321, 0.9973, 0.4606], ["Ga", 0.1677, 0.1671, 0.4601], ["Ga", 0.3345, 0.5013, 0.46], ["Ga", 0.5008, 0.8338, 0.4602], ["Ga", 0.4963, 0.3318, 0.4587], ["Ga", 0.6657, 0.6651, 0.4604], ["Ga", 0.8333, 0.9957, 0.4588], ["Ga", 0.6643, 0.164, 0.4577], ["Ga", 0.8372, 0.5042, 0.4591], ["Ga", 0.0007, 0.834, 0.4608], ["Ga", 0.0029, 0.3358, 0.4586], ["N", 0.0, 0.5, 0.448], ["N", 0.1667, 0.8333, 0.448], ["N", 0.0, 0.0, 0.448], ["N", 0.1667, 0.3333, 0.448], ["N", 0.3333, 0.6667, 0.448], ["N", 0.3333, 0.1667, 0.448], ["N", 0.5, 0.5, 0.448], ["N", 0.6667, 0.8333, 0.448], ["N", 0.5, 0.0, 0.448], ["N", 0.6667, 0.3333, 0.448], ["N", 0.8333, 0.6667, 0.448], ["N", 0.8333, 0.1667, 0.448], ["Ga", 0.0, 0.5, 0.4126], ["Ga", 0.1667, 0.8333, 0.4126], ["Ga", 0.0, 0.0, 0.4126], ["Ga", 0.1667, 0.3333, 0.4126], ["Ga", 0.3333, 0.6667, 0.4126], ["Ga", 0.3333, 0.1667, 0.4126], ["Ga", 0.5, 0.5, 0.4126], ["Ga", 0.6667, 0.8333, 0.4126], ["Ga", 0.5, 0.0, 0.4126], ["Ga", 0.6667, 0.3333, 0.4126], ["Ga", 0.8333, 0.6667, 0.4126], ["Ga", 0.8333, 0.1667, 0.4126], ["N", 0.1667, 0.6667, 0.4011], ["N", 0.3333, 1.0, 0.4011], ["N", 0.1667, 0.1667, 0.4011], ["N", 0.3333, 0.5, 0.4011], ["N", 0.5, 0.8333, 0.4011], ["N", 0.5, 0.3333, 0.4011], ["N", 0.6667, 0.6667, 0.4011], ["N", 0.8333, 1.0, 0.4011], ["N", 0.6667, 0.1667, 0.4011], ["N", 0.8333, 0.5, 0.4011], ["N", 0.0, 0.8333, 0.4011], ["N", 1.0, 0.3333, 0.4011], ["Ga", 0.1667, 0.6667, 0.3658], ["Ga", 0.3333, 1.0, 0.3658], ["Ga", 0.1667, 0.1667, 0.3658], ["Ga", 0.3333, 0.5, 0.3658], ["Ga", 0.5, 0.8333, 0.3658], ["Ga", 0.5, 0.3333, 0.3658], ["Ga", 0.6667, 0.6667, 0.3658], ["Ga", 0.8333, 1.0, 0.3658], ["Ga", 0.6667, 0.1667, 0.3658], ["Ga", 0.8333, 0.5, 0.3658], ["Ga", 0.0, 0.8333, 0.3658], ["Ga", 1.0, 0.3333, 0.3658], ["N", 0.0, 0.5, 0.3542], ["N", 0.1667, 0.8333, 0.3542], ["N", 0.0, 0.0, 0.3542], ["N", 0.1667, 0.3333, 0.3542], ["N", 0.3333, 0.6667, 0.3542], ["N", 0.3333, 0.1667, 0.3542], ["N", 0.5, 0.5, 0.3542], ["N", 0.6667, 0.8333, 0.3542], ["N", 0.5, 0.0, 0.3542], ["N", 0.6667, 0.3333, 0.3542], ["N", 0.8333, 0.6667, 0.3542], ["N", 0.8333, 0.1667, 0.3542], ["Ga", 0.0, 0.5, 0.3189], ["Ga", 0.1667, 0.8333, 0.3189], ["Ga", 0.0, 0.0, 0.3189], ["Ga", 0.1667, 0.3333, 0.3189], ["Ga", 0.3333, 0.6667, 0.3189], ["Ga", 0.3333, 0.1667, 0.3189], ["Ga", 0.5, 0.5, 0.3189], ["Ga", 0.6667, 0.8333, 0.3189], ["Ga", 0.5, 0.0, 0.3189], ["Ga", 0.6667, 0.3333, 0.3189], ["Ga", 0.8333, 0.6667, 0.3189], ["Ga", 0.8333, 0.1667, 0.3189], ["N", 0.1667, 0.6667, 0.3073], ["N", 0.3333, 1.0, 0.3073], ["N", 0.1667, 0.1667, 0.3073], ["N", 0.3333, 0.5, 0.3073], ["N", 0.5, 0.8333, 0.3073], ["N", 0.5, 0.3333, 0.3073], ["N", 0.6667, 0.6667, 0.3073], ["N", 0.8333, 1.0, 0.3073], ["N", 0.6667, 0.1667, 0.3073], ["N", 0.8333, 0.5, 0.3073], ["N", 0.0, 0.8333, 0.3073], ["N", 1.0, 0.3333, 0.3073], ["H", 0.3333, 1.0, 0.2889], ["H", 0.1667, 0.1667, 0.2889], ["H", 0.3333, 0.5, 0.2889], ["H", 0.5, 0.8333, 0.2889], ["H", 0.6667, 0.6667, 0.2889], ["H", 0.6667, 0.1667, 0.2889], ["H", 0.8333, 0.5, 0.2889], ["H", 0.0, 0.8333, 0.2889], ["H", 1.0, 0.3333, 0.2889], ["Ga", 0.9953, 0.4974, 0.9993], ["Ga", 0.1683, 0.8302, 0.0063], ["Ga", 0.982, 0.9951, 0.0021], ["Ga", 0.1627, 0.3324, 0.9989], ["Ga", 0.3423, 0.6713, 0.9969], ["Ga", 0.3113, 0.1512, 0.9976], ["Ga", 0.4964, 0.4956, 0.9985], ["Ga", 0.6877, 0.839, 0.0015], ["Ga", 0.5067, 0.0048, 0.9998], ["Ga", 0.6617, 0.3331, 0.9991], ["Ga", 0.8419, 0.6675, 0.9987], ["Ga", 0.8313, 0.1724, 0.0006], ["N", 0.169, 0.6633, 0.0106], ["N", 0.3347, 0.999, 0.0113], ["N", 0.1552, 0.1624, 0.0112], ["N", 0.3317, 0.5001, 0.0103], ["N", 0.5103, 0.8366, 0.0102], ["N", 0.487, 0.3225, 0.0099], ["N", 0.6693, 0.662, 0.0105], ["N", 0.8299, 0.0115, 0.0148], ["N", 0.666, 0.1718, 0.0121], ["N", 0.8302, 0.4974, 0.0116], ["N", 0.0035, 0.836, 0.0122], ["N", 0.0004, 0.3352, 0.0118], ["Ga", 0.167, 0.6635, 0.047], ["Ga", 0.3357, 0.0025, 0.0473], ["Ga", 0.1659, 0.1671, 0.0466], ["Ga", 0.3332, 0.5, 0.0459], ["Ga", 0.5014, 0.8338, 0.0461], ["Ga", 0.4985, 0.3318, 0.0458], ["Ga", 0.6666, 0.6651, 0.0464], ["Ga", 0.8326, 0.0019, 0.0486], ["Ga", 0.6674, 0.168, 0.0469], ["Ga", 0.8326, 0.499, 0.0465], ["Ga", 0.9986, 0.8332, 0.0478], ["Ga", 0.0001, 0.3329, 0.0467], ["N", 0.0, 0.5, 0.0584], ["N", 0.1667, 0.8333, 0.0584], ["N", 0.0, 0.0, 0.0584], ["N", 0.1667, 0.3333, 0.0584], ["N", 0.3333, 0.6667, 0.0584], ["N", 0.3333, 0.1667, 0.0584], ["N", 0.5, 0.5, 0.0584], ["N", 0.6667, 0.8333, 0.0584], ["N", 0.5, 0.0, 0.0584], ["N", 0.6667, 0.3333, 0.0584], ["N", 0.8333, 0.6667, 0.0584], ["N", 0.8333, 0.1667, 0.0584], ["Ga", 0.0, 0.5, 0.0937], ["Ga", 0.1667, 0.8333, 0.0937], ["Ga", 0.0, 0.0, 0.0937], ["Ga", 0.1667, 0.3333, 0.0937], ["Ga", 0.3333, 0.6667, 0.0937], ["Ga", 0.3333, 0.1667, 0.0937], ["Ga", 0.5, 0.5, 0.0937], ["Ga", 0.6667, 0.8333, 0.0937], ["Ga", 0.5, 0.0, 0.0937], ["Ga", 0.6667, 0.3333, 0.0937], ["Ga", 0.8333, 0.6667, 0.0937], ["Ga", 0.8333, 0.1667, 0.0937], ["N", 0.1667, 0.6667, 0.1053], ["N", 0.3333, 1.0, 0.1053], ["N", 0.1667, 0.1667, 0.1053], ["N", 0.3333, 0.5, 0.1053], ["N", 0.5, 0.8333, 0.1053], ["N", 0.5, 0.3333, 0.1053], ["N", 0.6667, 0.6667, 0.1053], ["N", 0.8333, 1.0, 0.1053], ["N", 0.6667, 0.1667, 0.1053], ["N", 0.8333, 0.5, 0.1053], ["N", 0.0, 0.8333, 0.1053], ["N", 1.0, 0.3333, 0.1053], ["Ga", 0.1667, 0.6667, 0.1406], ["Ga", 0.3333, 1.0, 0.1406], ["Ga", 0.1667, 0.1667, 0.1406], ["Ga", 0.3333, 0.5, 0.1406], ["Ga", 0.5, 0.8333, 0.1406], ["Ga", 0.5, 0.3333, 0.1406], ["Ga", 0.6667, 0.6667, 0.1406], ["Ga", 0.8333, 1.0, 0.1406], ["Ga", 0.6667, 0.1667, 0.1406], ["Ga", 0.8333, 0.5, 0.1406], ["Ga", 0.0, 0.8333, 0.1406], ["Ga", 1.0, 0.3333, 0.1406], ["N", 0.0, 0.5, 0.1522], ["N", 0.1667, 0.8333, 0.1522], ["N", 0.0, 0.0, 0.1522], ["N", 0.1667, 0.3333, 0.1522], ["N", 0.3333, 0.6667, 0.1522], ["N", 0.3333, 0.1667, 0.1522], ["N", 0.5, 0.5, 0.1522], ["N", 0.6667, 0.8333, 0.1522], ["N", 0.5, 0.0, 0.1522], ["N", 0.6667, 0.3333, 0.1522], ["N", 0.8333, 0.6667, 0.1522], ["N", 0.8333, 0.1667, 0.1522], ["Ga", 0.0, 0.5, 0.1875], ["Ga", 0.1667, 0.8333, 0.1875], ["Ga", 0.0, 0.0, 0.1875], ["Ga", 0.1667, 0.3333, 0.1875], ["Ga", 0.3333, 0.6667, 0.1875], ["Ga", 0.3333, 0.1667, 0.1875], ["Ga", 0.5, 0.5, 0.1875], ["Ga", 0.6667, 0.8333, 0.1875], ["Ga", 0.5, 0.0, 0.1875], ["Ga", 0.6667, 0.3333, 0.1875], ["Ga", 0.8333, 0.6667, 0.1875], ["Ga", 0.8333, 0.1667, 0.1875], ["N", 0.1667, 0.6667, 0.199], ["N", 0.3333, 1.0, 0.199], ["N", 0.1667, 0.1667, 0.199], ["N", 0.3333, 0.5, 0.199], ["N", 0.5, 0.8333, 0.199], ["N", 0.5, 0.3333, 0.199], ["N", 0.6667, 0.6667, 0.199], ["N", 0.8333, 1.0, 0.199], ["N", 0.6667, 0.1667, 0.199], ["N", 0.8333, 0.5, 0.199], ["N", 0.0, 0.8333, 0.199], ["N", 1.0, 0.3333, 0.199], ["H", 0.3333, 1.0, 0.2175], ["H", 0.1667, 0.1667, 0.2175], ["H", 0.3333, 0.5, 0.2175], ["H", 0.5, 0.8333, 0.2175], ["H", 0.6667, 0.6667, 0.2175], ["H", 0.6667, 0.1667, 0.2175], ["H", 0.8333, 0.5, 0.2175], ["H", 0.0, 0.8333, 0.2175], ["H", 1.0, 0.3333, 0.2175], ["O", 0.3253, 0.1233, 0.5413], ["Ta", 0.664, 0.4103, 0.6104], ["Ca", 0.6046, 0.5346, 0.8159], ["Ca", 0.6735, 0.7772, 0.7741], ["Ca", 0.3215, 0.0559, 0.6169], ["O", 0.5951, 0.8276, 0.6343], ["Ca", 0.1317, 0.6362, 0.6658], ["O", 0.4343, 0.954, 0.5941], ["O", 0.8287, 0.5156, 0.631], ["O", 0.5205, 0.0427, 0.9674], ["O", 0.1269, 0.4744, 0.9255], ["O", 0.8095, 0.0267, 0.5853], ["Ca", 0.6776, 0.0586, 0.613], ["Ca", 0.4326, 0.2752, 0.9478], ["O", 0.6688, 0.6412, 0.8771], ["O", 0.9492, 0.9227, 0.9208], ["Ca", 0.5311, 0.1509, 0.717], ["O", 0.1162, 0.271, 0.7313], ["Ca", 0.5541, 0.8855, 0.5624], ["O", 0.6597, 0.7246, 0.6841], ["Ca", 0.7035, 0.5622, 0.9468], ["O", 0.8469, 0.8316, 0.6293], ["O", 0.8823, 0.1866, 0.6368], ["O", 0.324, 0.6895, 0.6851], ["Ca", 0.3414, 0.5151, 0.9427], ["O", 0.7812, 0.9213, 0.882], ["Ca", 0.8887, 0.8863, 0.5623], ["O", 0.6901, 0.8312, 0.5405], ["O", 0.9478, 0.4285, 0.5402], ["O", 0.2333, 0.5189, 0.6343], ["Ca", 0.3208, 0.3866, 0.6146], ["O", 0.4949, 0.4844, 0.9655], ["Ca", 0.011, 0.6053, 0.9323], ["Ca", 0.147, 0.1484, 0.924], ["O", 0.243, 0.1039, 0.9658], ["Ta", 0.6573, 0.7174, 0.6169], ["O", 0.7693, 0.6042, 0.7289], ["O", 0.0123, 0.0674, 0.5398], ["Ca", 0.5455, 0.2517, 0.5567], ["O", 0.6728, 0.403, 0.6827], ["O", 0.9944, 0.4689, 0.9669], ["Ca", 0.2343, 0.1772, 0.7119], ["O", 0.4997, 0.8217, 0.7745], ["O", 0.1793, 0.816, 0.9363], ["O", 0.5329, 0.1924, 0.9236], ["O", 0.1947, 0.8346, 0.6364], ["Ca", 0.4487, 0.2798, 0.6655], ["Ca", 0.1984, 0.4856, 0.7117], ["O", 0.1704, 0.6415, 0.7373], ["O", 0.3406, 0.0826, 0.6878], ["O", 0.3662, 0.6955, 0.9647], ["O", 0.0071, 0.7257, 0.6857], ["O", 0.3358, 0.3933, 0.683], ["O", 0.4587, 0.3125, 0.7318], ["O", 0.8255, 0.1707, 0.9668], ["O", 0.565, 0.5426, 0.6334], ["O", 0.8316, 0.9568, 0.7458], ["Ca", 0.5289, 0.8376, 0.7041], ["O", 0.8314, 0.3165, 0.9274], ["O", 0.1199, 0.7536, 0.5408], ["O", 0.742, 0.6234, 0.5941], ["O", 0.5756, 0.25, 0.6307], ["Ca", 0.1041, 0.2687, 0.6652], ["O", 0.8484, 0.8913, 0.9771], ["O", 0.2097, 0.2535, 0.7869], ["O", 0.3464, 0.3481, 0.9157], ["Ca", 0.4598, 0.4544, 0.8797], ["Ca", 0.3483, 0.3996, 0.7584], ["Ca", 0.0474, 0.8789, 0.9539], ["Ca", 0.6616, 0.421, 0.7534], ["O", 0.8948, 0.6645, 0.9674], ["O", 0.7513, 0.2946, 0.7325], ["Ca", 0.7849, 0.6177, 0.6663], ["Ca", 0.2477, 0.2536, 0.5583], ["Ca", 0.0044, 0.079, 0.6117], ["O", 0.8428, 0.6401, 0.9133], ["O", 0.2302, 0.1833, 0.6358], ["O", 0.4832, 0.3444, 0.5918], ["O", 0.1144, 0.9701, 0.7322], ["O", 0.007, 0.0488, 0.6803], ["O", 0.6435, 0.0216, 0.9262], ["O", 0.702, 0.0648, 0.6906], ["O", 0.1631, 0.3661, 0.5388], ["O", 0.5652, 0.5133, 0.7782], ["O", 0.8113, 0.6602, 0.5418], ["Ca", 0.3915, 0.8692, 0.941], ["O", 0.1041, 0.9522, 0.5902], ["Ca", 0.9175, 0.5753, 0.5632], ["Ca", 0.0245, 0.4088, 0.614], ["O", 0.0022, 0.412, 0.6845], ["Ca", 0.1796, 0.5594, 0.5566], ["Ca", 0.5594, 0.5215, 0.7099], ["O", 0.7141, 0.7575, 0.8146], ["Ca", 0.8926, 0.8388, 0.7185], ["O", 0.0989, 0.6164, 0.5919], ["Ca", 0.0588, 0.0912, 0.7598], ["Ca", 0.9986, 0.7449, 0.6134], ["Ca", 0.2624, 0.4281, 0.809], ["Ca", 0.792, 0.9656, 0.9447], ["O", 0.6578, 0.7309, 0.9268], ["Ta", 0.3574, 0.7079, 0.7534], ["O", 0.4344, 0.6273, 0.7321], ["O", 0.6556, 0.3328, 0.9653], ["Ca", 0.8561, 0.1574, 0.7247], ["O", 0.5395, 0.7036, 0.5906], ["Ta", 0.002, 0.3333, 0.9456], ["Ca", 0.4291, 0.6044, 0.663], ["O", 0.4269, 0.4925, 0.8414], ["Ca", 0.8843, 0.501, 0.7125], ["Ca", 0.6522, 0.7794, 0.8496], ["Ca", 0.3142, 0.7443, 0.6148], ["Ca", 0.2078, 0.8413, 0.7187], ["Ca", 0.9472, 0.2169, 0.5578], ["O", 0.4755, 0.4198, 0.539], ["Ta", 0.7878, 0.7701, 0.9026], ["Ca", 0.7804, 0.2709, 0.6682], ["O", 0.7433, 0.3546, 0.5862], ["O", 0.3784, 0.7032, 0.5407], ["Ca", 0.1357, 0.9519, 0.6676], ["O", 0.1479, 0.3241, 0.9648], ["O", 0.118, 0.2978, 0.5902], ["O", 0.4197, 0.8931, 0.7318], ["O", 0.2844, 0.5556, 0.7759], ["Ta", 0.6586, 0.1836, 0.9438], ["Ca", 0.7869, 0.9524, 0.6656], ["Ca", 0.602, 0.6097, 0.5593], ["Ca", 0.8029, 0.1181, 0.8975], ["O", 0.5454, 0.0558, 0.5404], ["O", 0.9661, 0.1734, 0.925], ["Ca", 0.2591, 0.9266, 0.5637]]}, "structure_after_r2scan": {"lattice_angstrom": [[9.567, 5.524, 0.0], [-9.567, 5.524, 0.0], [0.0, 0.0, 55.409]], "sites_fractional": [["Ga", 0.9976, 0.4918, 0.5086], ["Ga", 0.1567, 0.8198, 0.5085], ["Ga", 0.0052, 0.0117, 0.5081], ["Ga", 0.1719, 0.3389, 0.5066], ["Ga", 0.3418, 0.6735, 0.5085], ["Ga", 0.3315, 0.1555, 0.5081], ["Ga", 0.4951, 0.4865, 0.5075], ["Ga", 0.6657, 0.8288, 0.5081], ["Ga", 0.5033, 0.0043, 0.5086], ["Ga", 0.6701, 0.3363, 0.4988], ["Ga", 0.8301, 0.671, 0.5088], ["Ga", 0.8333, 0.1632, 0.4986], ["N", 0.165, 0.6575, 0.4958], ["N", 0.3294, 0.9891, 0.496], ["N", 0.174, 0.1714, 0.4952], ["N", 0.3387, 0.5045, 0.4952], ["N", 0.506, 0.8403, 0.4955], ["N", 0.4963, 0.3216, 0.4939], ["N", 0.6608, 0.6597, 0.4954], ["N", 0.8325, 0.9957, 0.4945], ["N", 0.6682, 0.1676, 0.4932], ["N", 0.8377, 0.5053, 0.4954], ["N", 0.9978, 0.8379, 0.4962], ["N", 0.0005, 0.3309, 0.494], ["Ga", 0.1677, 0.6662, 0.4607], ["Ga", 0.3322, 0.9978, 0.4607], ["Ga", 0.1679, 0.1672, 0.4602], ["Ga", 0.3347, 0.502, 0.4603], ["Ga", 0.5006, 0.8339, 0.4605], ["Ga", 0.4965, 0.3319, 0.4588], ["Ga", 0.6656, 0.6654, 0.4605], ["Ga", 0.8332, 0.9959, 0.459], ["Ga", 0.6644, 0.1644, 0.4578], ["Ga", 0.8374, 0.5045, 0.4594], ["Ga", 0.0002, 0.8344, 0.4608], ["Ga", 0.003, 0.336, 0.4588], ["N", 0.0, 0.5, 0.448], ["N", 0.1667, 0.8333, 0.448], ["N", 0.0, 0.0, 0.448], ["N", 0.1667, 0.3333, 0.448], ["N", 0.3333, 0.6667, 0.448], ["N", 0.3333, 0.1667, 0.448], ["N", 0.5, 0.5, 0.448], ["N", 0.6667, 0.8333, 0.448], ["N", 0.5, 0.0, 0.448], ["N", 0.6667, 0.3333, 0.448], ["N", 0.8333, 0.6667, 0.448], ["N", 0.8333, 0.1667, 0.448], ["Ga", 0.0, 0.5, 0.4126], ["Ga", 0.1667, 0.8333, 0.4126], ["Ga", 0.0, 0.0, 0.4126], ["Ga", 0.1667, 0.3333, 0.4126], ["Ga", 0.3333, 0.6667, 0.4126], ["Ga", 0.3333, 0.1667, 0.4126], ["Ga", 0.5, 0.5, 0.4126], ["Ga", 0.6667, 0.8333, 0.4126], ["Ga", 0.5, 0.0, 0.4126], ["Ga", 0.6667, 0.3333, 0.4126], ["Ga", 0.8333, 0.6667, 0.4126], ["Ga", 0.8333, 0.1667, 0.4126], ["N", 0.1667, 0.6667, 0.4011], ["N", 0.3333, 1.0, 0.4011], ["N", 0.1667, 0.1667, 0.4011], ["N", 0.3333, 0.5, 0.4011], ["N", 0.5, 0.8333, 0.4011], ["N", 0.5, 0.3333, 0.4011], ["N", 0.6667, 0.6667, 0.4011], ["N", 0.8333, 1.0, 0.4011], ["N", 0.6667, 0.1667, 0.4011], ["N", 0.8333, 0.5, 0.4011], ["N", 0.0, 0.8333, 0.4011], ["N", 1.0, 0.3333, 0.4011], ["Ga", 0.1667, 0.6667, 0.3658], ["Ga", 0.3333, 1.0, 0.3658], ["Ga", 0.1667, 0.1667, 0.3658], ["Ga", 0.3333, 0.5, 0.3658], ["Ga", 0.5, 0.8333, 0.3658], ["Ga", 0.5, 0.3333, 0.3658], ["Ga", 0.6667, 0.6667, 0.3658], ["Ga", 0.8333, 1.0, 0.3658], ["Ga", 0.6667, 0.1667, 0.3658], ["Ga", 0.8333, 0.5, 0.3658], ["Ga", 0.0, 0.8333, 0.3658], ["Ga", 1.0, 0.3333, 0.3658], ["N", 0.0, 0.5, 0.3542], ["N", 0.1667, 0.8333, 0.3542], ["N", 0.0, 0.0, 0.3542], ["N", 0.1667, 0.3333, 0.3542], ["N", 0.3333, 0.6667, 0.3542], ["N", 0.3333, 0.1667, 0.3542], ["N", 0.5, 0.5, 0.3542], ["N", 0.6667, 0.8333, 0.3542], ["N", 0.5, 0.0, 0.3542], ["N", 0.6667, 0.3333, 0.3542], ["N", 0.8333, 0.6667, 0.3542], ["N", 0.8333, 0.1667, 0.3542], ["Ga", 0.0, 0.5, 0.3189], ["Ga", 0.1667, 0.8333, 0.3189], ["Ga", 0.0, 0.0, 0.3189], ["Ga", 0.1667, 0.3333, 0.3189], ["Ga", 0.3333, 0.6667, 0.3189], ["Ga", 0.3333, 0.1667, 0.3189], ["Ga", 0.5, 0.5, 0.3189], ["Ga", 0.6667, 0.8333, 0.3189], ["Ga", 0.5, 0.0, 0.3189], ["Ga", 0.6667, 0.3333, 0.3189], ["Ga", 0.8333, 0.6667, 0.3189], ["Ga", 0.8333, 0.1667, 0.3189], ["N", 0.1667, 0.6667, 0.3073], ["N", 0.3333, 1.0, 0.3073], ["N", 0.1667, 0.1667, 0.3073], ["N", 0.3333, 0.5, 0.3073], ["N", 0.5, 0.8333, 0.3073], ["N", 0.5, 0.3333, 0.3073], ["N", 0.6667, 0.6667, 0.3073], ["N", 0.8333, 1.0, 0.3073], ["N", 0.6667, 0.1667, 0.3073], ["N", 0.8333, 0.5, 0.3073], ["N", 0.0, 0.8333, 0.3073], ["N", 1.0, 0.3333, 0.3073], ["H", 0.3333, 1.0, 0.2889], ["H", 0.1667, 0.1667, 0.2889], ["H", 0.3333, 0.5, 0.2889], ["H", 0.5, 0.8333, 0.2889], ["H", 0.6667, 0.6667, 0.2889], ["H", 0.6667, 0.1667, 0.2889], ["H", 0.8333, 0.5, 0.2889], ["H", 0.0, 0.8333, 0.2889], ["H", 1.0, 0.3333, 0.2889], ["Ga", 0.9954, 0.4975, 0.9992], ["Ga", 0.169, 0.8319, 0.006], ["Ga", 0.9834, 0.9966, 0.0018], ["Ga", 0.1629, 0.3331, 0.9991], ["Ga", 0.3422, 0.6717, 0.997], ["Ga", 0.3142, 0.153, 0.9982], ["Ga", 0.496, 0.4959, 0.9982], ["Ga", 0.6881, 0.8404, 0.0012], ["Ga", 0.5071, 0.0052, 0.0001], ["Ga", 0.6616, 0.3337, 0.9991], ["Ga", 0.8429, 0.6686, 0.9984], ["Ga", 0.8317, 0.1724, 0.0003], ["N", 0.1688, 0.6641, 0.0106], ["N", 0.3359, 0.9995, 0.0117], ["N", 0.1562, 0.1637, 0.0113], ["N", 0.3321, 0.5007, 0.0103], ["N", 0.5106, 0.8369, 0.0102], ["N", 0.4885, 0.3245, 0.0102], ["N", 0.6699, 0.6633, 0.0102], ["N", 0.8307, 0.0118, 0.0147], ["N", 0.6673, 0.1729, 0.0121], ["N", 0.8307, 0.4982, 0.0115], ["N", 0.0036, 0.8369, 0.0121], ["N", 0.0004, 0.3354, 0.0118], ["Ga", 0.167, 0.6637, 0.0468], ["Ga", 0.3357, 0.0023, 0.0473], ["Ga", 0.1657, 0.1672, 0.0465], ["Ga", 0.3332, 0.5, 0.0458], ["Ga", 0.5016, 0.8338, 0.046], ["Ga", 0.4985, 0.3321, 0.0458], ["Ga", 0.6666, 0.6652, 0.0461], ["Ga", 0.8326, 0.002, 0.0485], ["Ga", 0.6676, 0.1682, 0.0468], ["Ga", 0.8326, 0.4991, 0.0464], ["Ga", 0.9987, 0.8333, 0.0476], ["Ga", 0.0001, 0.3329, 0.0466], ["N", 0.0, 0.5, 0.0584], ["N", 0.1667, 0.8333, 0.0584], ["N", 0.0, 0.0, 0.0584], ["N", 0.1667, 0.3333, 0.0584], ["N", 0.3333, 0.6667, 0.0584], ["N", 0.3333, 0.1667, 0.0584], ["N", 0.5, 0.5, 0.0584], ["N", 0.6667, 0.8333, 0.0584], ["N", 0.5, 0.0, 0.0584], ["N", 0.6667, 0.3333, 0.0584], ["N", 0.8333, 0.6667, 0.0584], ["N", 0.8333, 0.1667, 0.0584], ["Ga", 0.0, 0.5, 0.0937], ["Ga", 0.1667, 0.8333, 0.0937], ["Ga", 0.0, 0.0, 0.0937], ["Ga", 0.1667, 0.3333, 0.0937], ["Ga", 0.3333, 0.6667, 0.0937], ["Ga", 0.3333, 0.1667, 0.0937], ["Ga", 0.5, 0.5, 0.0937], ["Ga", 0.6667, 0.8333, 0.0937], ["Ga", 0.5, 0.0, 0.0937], ["Ga", 0.6667, 0.3333, 0.0937], ["Ga", 0.8333, 0.6667, 0.0937], ["Ga", 0.8333, 0.1667, 0.0937], ["N", 0.1667, 0.6667, 0.1053], ["N", 0.3333, 1.0, 0.1053], ["N", 0.1667, 0.1667, 0.1053], ["N", 0.3333, 0.5, 0.1053], ["N", 0.5, 0.8333, 0.1053], ["N", 0.5, 0.3333, 0.1053], ["N", 0.6667, 0.6667, 0.1053], ["N", 0.8333, 1.0, 0.1053], ["N", 0.6667, 0.1667, 0.1053], ["N", 0.8333, 0.5, 0.1053], ["N", 0.0, 0.8333, 0.1053], ["N", 1.0, 0.3333, 0.1053], ["Ga", 0.1667, 0.6667, 0.1406], ["Ga", 0.3333, 1.0, 0.1406], ["Ga", 0.1667, 0.1667, 0.1406], ["Ga", 0.3333, 0.5, 0.1406], ["Ga", 0.5, 0.8333, 0.1406], ["Ga", 0.5, 0.3333, 0.1406], ["Ga", 0.6667, 0.6667, 0.1406], ["Ga", 0.8333, 1.0, 0.1406], ["Ga", 0.6667, 0.1667, 0.1406], ["Ga", 0.8333, 0.5, 0.1406], ["Ga", 0.0, 0.8333, 0.1406], ["Ga", 1.0, 0.3333, 0.1406], ["N", 0.0, 0.5, 0.1522], ["N", 0.1667, 0.8333, 0.1522], ["N", 0.0, 0.0, 0.1522], ["N", 0.1667, 0.3333, 0.1522], ["N", 0.3333, 0.6667, 0.1522], ["N", 0.3333, 0.1667, 0.1522], ["N", 0.5, 0.5, 0.1522], ["N", 0.6667, 0.8333, 0.1522], ["N", 0.5, 0.0, 0.1522], ["N", 0.6667, 0.3333, 0.1522], ["N", 0.8333, 0.6667, 0.1522], ["N", 0.8333, 0.1667, 0.1522], ["Ga", 0.0, 0.5, 0.1875], ["Ga", 0.1667, 0.8333, 0.1875], ["Ga", 0.0, 0.0, 0.1875], ["Ga", 0.1667, 0.3333, 0.1875], ["Ga", 0.3333, 0.6667, 0.1875], ["Ga", 0.3333, 0.1667, 0.1875], ["Ga", 0.5, 0.5, 0.1875], ["Ga", 0.6667, 0.8333, 0.1875], ["Ga", 0.5, 0.0, 0.1875], ["Ga", 0.6667, 0.3333, 0.1875], ["Ga", 0.8333, 0.6667, 0.1875], ["Ga", 0.8333, 0.1667, 0.1875], ["N", 0.1667, 0.6667, 0.199], ["N", 0.3333, 1.0, 0.199], ["N", 0.1667, 0.1667, 0.199], ["N", 0.3333, 0.5, 0.199], ["N", 0.5, 0.8333, 0.199], ["N", 0.5, 0.3333, 0.199], ["N", 0.6667, 0.6667, 0.199], ["N", 0.8333, 1.0, 0.199], ["N", 0.6667, 0.1667, 0.199], ["N", 0.8333, 0.5, 0.199], ["N", 0.0, 0.8333, 0.199], ["N", 1.0, 0.3333, 0.199], ["H", 0.3333, 1.0, 0.2175], ["H", 0.1667, 0.1667, 0.2175], ["H", 0.3333, 0.5, 0.2175], ["H", 0.5, 0.8333, 0.2175], ["H", 0.6667, 0.6667, 0.2175], ["H", 0.6667, 0.1667, 0.2175], ["H", 0.8333, 0.5, 0.2175], ["H", 0.0, 0.8333, 0.2175], ["H", 1.0, 0.3333, 0.2175], ["O", 0.3276, 0.1286, 0.5412], ["Ta", 0.6722, 0.4397, 0.6099], ["Ca", 0.621, 0.5639, 0.8139], ["Ca", 0.6828, 0.8135, 0.7734], ["Ca", 0.3243, 0.0829, 0.6165], ["O", 0.6052, 0.863, 0.6323], ["Ca", 0.136, 0.6696, 0.6649], ["O", 0.441, 0.9827, 0.5934], ["O", 0.8398, 0.5471, 0.6294], ["O", 0.5212, 0.039, 0.9677], ["O", 0.1242, 0.4751, 0.9255], ["O", 0.8081, 0.0342, 0.5852], ["Ca", 0.6803, 0.0823, 0.6123], ["Ca", 0.422, 0.2724, 0.9467], ["O", 0.6784, 0.6499, 0.8763], ["O", 0.9564, 0.9265, 0.9193], ["Ca", 0.5377, 0.1803, 0.7155], ["O", 0.1265, 0.3075, 0.7303], ["Ca", 0.5513, 0.8914, 0.5624], ["O", 0.6645, 0.7609, 0.683], ["Ca", 0.7018, 0.5647, 0.9465], ["O", 0.8552, 0.8602, 0.6303], ["O", 0.8882, 0.216, 0.6355], ["O", 0.3306, 0.7234, 0.6833], ["Ca", 0.3377, 0.5141, 0.9423], ["O", 0.7799, 0.9269, 0.8832], ["Ca", 0.8806, 0.8894, 0.5626], ["O", 0.6832, 0.8323, 0.5407], ["O", 0.9591, 0.4386, 0.5407], ["O", 0.2373, 0.548, 0.6334], ["Ca", 0.3291, 0.4239, 0.6129], ["O", 0.4909, 0.4824, 0.9652], ["Ca", 0.008, 0.6068, 0.933], ["Ca", 0.1393, 0.1484, 0.9156], ["O", 0.2471, 0.1009, 0.9669], ["Ta", 0.6666, 0.7491, 0.6158], ["O", 0.7722, 0.6374, 0.7281], ["O", 0.0071, 0.069, 0.5395], ["Ca", 0.5453, 0.2603, 0.5575], ["O", 0.6826, 0.4412, 0.6812], ["O", 0.9888, 0.4673, 0.9668], ["Ca", 0.2401, 0.2115, 0.7103], ["O", 0.511, 0.8592, 0.773], ["O", 0.1788, 0.8157, 0.937], ["O", 0.5247, 0.1856, 0.924], ["O", 0.1983, 0.8647, 0.6354], ["Ca", 0.4573, 0.3153, 0.6646], ["Ca", 0.204, 0.5217, 0.7104], ["O", 0.1837, 0.6815, 0.7359], ["O", 0.3466, 0.1161, 0.6863], ["O", 0.3639, 0.6936, 0.9647], ["O", 0.0116, 0.7598, 0.6849], ["O", 0.3434, 0.4277, 0.6816], ["O", 0.4632, 0.3467, 0.73], ["O", 0.8256, 0.1703, 0.9666], ["O", 0.5799, 0.5778, 0.6332], ["O", 0.8416, 0.9931, 0.7452], ["Ca", 0.5362, 0.8715, 0.7026], ["O", 0.8267, 0.3138, 0.9274], ["O", 0.1146, 0.7703, 0.54], ["O", 0.7601, 0.6703, 0.593], ["O", 0.5817, 0.2809, 0.6297], ["Ca", 0.1144, 0.3053, 0.6638], ["O", 0.8525, 0.8973, 0.9763], ["O", 0.218, 0.2911, 0.7858], ["O", 0.3448, 0.3512, 0.9138], ["Ca", 0.4656, 0.4705, 0.8778], ["Ca", 0.35, 0.433, 0.7563], ["Ca", 0.0507, 0.8872, 0.9533], ["Ca", 0.661, 0.4502, 0.7521], ["O", 0.8944, 0.6684, 0.9671], ["O", 0.7559, 0.3285, 0.7308], ["Ca", 0.7906, 0.6566, 0.6645], ["Ca", 0.2312, 0.2381, 0.559], ["Ca", 0.0101, 0.108, 0.6119], ["O", 0.8429, 0.6424, 0.9134], ["O", 0.2365, 0.2184, 0.6338], ["O", 0.4995, 0.3885, 0.5908], ["O", 0.122, 0.0053, 0.7309], ["O", 0.0163, 0.0858, 0.6791], ["O", 0.6414, 0.0217, 0.9264], ["O", 0.709, 0.0996, 0.6896], ["O", 0.1651, 0.363, 0.5386], ["O", 0.565, 0.5415, 0.7774], ["O", 0.8072, 0.6632, 0.5413], ["Ca", 0.3909, 0.8692, 0.9411], ["O", 0.1198, 0.9908, 0.5894], ["Ca", 0.9298, 0.5933, 0.562], ["Ca", 0.0242, 0.438, 0.6141], ["O", 0.0093, 0.4457, 0.6829], ["Ca", 0.1865, 0.5469, 0.5598], ["Ca", 0.5651, 0.5572, 0.7085], ["O", 0.7199, 0.7848, 0.8139], ["Ca", 0.8994, 0.8732, 0.7179], ["O", 0.1093, 0.6472, 0.5911], ["Ca", 0.0691, 0.1267, 0.759], ["Ca", 0.003, 0.7748, 0.6124], ["Ca", 0.2886, 0.4726, 0.8068], ["Ca", 0.7959, 0.9691, 0.9436], ["O", 0.6603, 0.7343, 0.9267], ["Ta", 0.3676, 0.7456, 0.752], ["O", 0.4421, 0.6631, 0.7308], ["O", 0.6504, 0.3309, 0.9654], ["Ca", 0.8648, 0.1933, 0.7238], ["O", 0.5291, 0.7105, 0.5909], ["Ta", 0.0001, 0.333, 0.9456], ["Ca", 0.4356, 0.6378, 0.6617], ["O", 0.4495, 0.535, 0.8409], ["Ca", 0.8816, 0.5339, 0.7103], ["Ca", 0.6508, 0.788, 0.8491], ["Ca", 0.3188, 0.772, 0.6145], ["Ca", 0.2156, 0.8774, 0.7175], ["Ca", 0.9445, 0.2247, 0.5575], ["O", 0.4812, 0.4233, 0.5385], ["Ta", 0.7888, 0.7728, 0.9023], ["Ca", 0.7885, 0.3041, 0.6673], ["O", 0.7487, 0.3801, 0.5858], ["O", 0.369, 0.7068, 0.541], ["Ca", 0.1389, 0.9835, 0.6667], ["O", 0.1462, 0.3278, 0.9652], ["O", 0.1181, 0.3294, 0.5888], ["O", 0.4288, 0.9301, 0.7303], ["O", 0.292, 0.5927, 0.7744], ["Ta", 0.6538, 0.1823, 0.9441], ["Ca", 0.7954, 0.9871, 0.6645], ["Ca", 0.5976, 0.6098, 0.5605], ["Ca", 0.7946, 0.1221, 0.8973], ["O", 0.5518, 0.0658, 0.5397], ["O", 0.9656, 0.1764, 0.924], ["Ca", 0.2581, 0.9323, 0.5641]]}, "definitions": "The barrier for holes is the channel's valence edge less the insulator's, and that for electrons is the insulator's conduction edge less the channel's. By our own rule, the glass's valence edge passes over one filled level for every 20 anions, which in oxides usually puts it 0.2 to 0.7 eV under the highest, and with nitrogen can put it further. Its conduction edge passes over up to as many empty levels that are spread over fewer than ten atoms.", "run_times": ["r²SCAN and HSE06 on the channel's crystal (4 atoms): 11 s on 16 vCPUs (Intel Xeon).", "melt, quench and vibrations of the glass with PET-MAD, 6 runs (121 atoms): 1,080 to 2,805 s each on 4 vCPUs (AMD EPYC, Intel Xeon).", "r²SCAN relaxation of the glass in the DFT code, 6 runs (121 atoms): 363 to 1,570 s each on 16 vCPUs (Intel Xeon).", "levels of the glass in the DFT code, once with HSE06 and twice with dielectric-dependent PBE0, 6 runs (121 atoms): 495 to 1,186 s each on 16 vCPUs (Intel Xeon).", "melt and quench of the insulator on the channel with PET-MAD, 10 runs (298 atoms): 1,281 to 9,546 s each on 16 vCPUs (AMD EPYC).", "r²SCAN relaxation of the stack in the DFT code, 10 runs (388 atoms): 786 to 1,795 s each on 16 vCPUs (Intel Xeon)."]}